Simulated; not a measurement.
{"formula": "BaIn4Sn3", "space_group": "P4/mmm", "property": "optical response and colour of a metal", "method": {"name": "r²SCAN", "program": "dft", "known_error": "In our tests on 21 metals, its reflectance near 633 nm missed the measured one by 4 percentage points in the median, but by 19 to 28 in copper, TiN and AuAl₂, and in an earlier test by 38 in VN."}, "notes": ["The spectrum is that of independent particles, without local fields or spin–orbit coupling. The free electrons' damping isn't calculated, but taken as 0.1 eV. The transitions between bands are smeared by 0.1 eV, and their lifetimes, which would smooth peaks and dips, are left out.", "A reflectance is a flat surface's at normal incidence, and the colour is that of its mirror reflection in daylight. They and ε are means over polarisations. The film is free-standing and has that mean ε, and the sunlight is AM1.5G. The sphere is far smaller than the wavelength, and a value for a range is a mean over photon energy. The dip is the lowest clear local minimum from 390 to 750 nm, and its place is only rough.", "The lowest plasmon is taken as the first energy at which ε₁ rises through zero with an ε₂ under 2, or under 5 if that zero is sharp. The strongest peak of energy loss can lie far higher. Over 8 eV ε₁ often grazes zero, so the plasmon can be many eV wide, and another zero could have counted. Its energy hasn't been tested against measurement.", "The remaining notes are on the crystal's structure and ground state.", "r²SCAN puts grey tin, the reference for Sn, about 0.1 eV per atom too far below white tin, the metal (against the real difference in Mehl et al., arXiv:2010.07168). So a metal's formation energy can be about 0.1 eV too high for each Sn atom, as our fit to measured intermetallics also finds, with a wide scatter. That changes its energy above the hull only where elemental Sn is a competing phase."], "structure": {"cell": {"a": 5.53, "c": 8.087}, "sites": [["Ba", "1a", 0, 0, 0], ["In", "4i", 0, 0.5, 0.3172], ["Sn", "1b", 0, 0, 0.5], ["Sn", "2h", 0.5, 0.5, 0.1774]], "relaxed_in": "r²SCAN", "starting_structure": "a calculated one from the Alexandria database"}, "values": {"unscreened_plasma_energy_of_free_electrons_eV": 5.31, "least_unscreened_plasma_energy_over_polarisations_eV": 1.98, "polarisation_of_plasmon_and_onset": "across c", "lowest_plasmon_eV": 11.07, "interband_onset_eV": null, "reflectance_percent": {"450 nm": 67, "550 nm": 65, "633 nm": 61, "650 nm": 61}, "permittivity_at_633_nm": {"ε1": 0.61, "ε2": 20}, "dip_in_reflectance": {"wavelength_nm": 630, "reflectance_percent": 61}, "interband_ε2": {"0.5 eV": 46, "0.75 eV": 39, "1 eV": 37, "1.25 eV": 27, "1.5 eV": 23, "2 eV": 21, "3 eV": 16, "5 eV": 3.5}, "colour_CIELAB": {"L*": 84, "a*": -1, "b*": -2, "C*": 3}, "sunlight_absorbed_by_an_opaque_piece_percent": 34, "daylight_through_a_10_nm_film_percent": 18, "width_of_hyperbolic_range_eV": 0.0, "absorption_of_a_small_sphere_in_water_um2_per_um3": {"400 to 700 nm": 11, "700 to 1350 nm": 3.3}, "mean_interband_ε2_from_800_to_2500_nm": 34}, "ground_state": {"method": "r²SCAN", "program": "dft", "energy_above_hull_meV_per_atom": 70, "magnetic_order": "none"}, "notes_on_the_results": {"notes": ["The free electrons' plasma energy is 5.31 eV (6.3 across c and 2.0 along c). The plasmon is given for light polarised across c, where the crystal conducts best. With the transitions between bands, the lowest plasmon lies at 11.07 eV, where that polarisation's ε₁ rises through zero and ε₂, with the free electrons' part, is 0.22.", "Up to 8 eV, the mean ε₂ of the transitions between bands has a local peak of 25 at 2.3 eV. For light polarised across c, the ε₂ of the transitions between bands is already over 1 at 0.3 eV, the lowest energy that is looked at, so no onset is given. A clear window, in which it stays under 1 just above the plasmon, is looked for only where the plasmon lies under 5 eV.", "At 633 nm, by axis, ε is −11 + 20i across c and 24 + 20i along c. Depending on the polarisation, it reflects 66% across c and 51% along c, a contrast of 15 points.", "The absorption of a small sphere of it in water has no strong, clear peak between 0.5 and 5 eV, but rises to 119 μm² per μm³ by 5 eV. The sphere's plasmon needs ε₁ near −3.5 and a small ε₂.", "From 0.40 eV to 2.56 eV, ε₁ is negative for one polarisation and positive for another. But to count as hyperbolic it has to be larger in size than ε₂ in both, and no such range is 0.05 eV wide. Within that stretch it comes nearest at 1.64 eV, where ε is −20 + 23i across c and 19 + 16i along c."]}, "run_times": {"this_property": ["r²SCAN single point with independent-particle optics (8 atoms, 256 k-points, 127 bands, k·p interpolation between the k-points): 59 s on 4 vCPUs (AMD EPYC)."]}}